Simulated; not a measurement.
{"formula": "AgRhO3", "space_group": "R-3", "property": "magnetic ground state among collinear orders", "method": {"name": "r²SCAN", "program": "dft", "known_error": "On oxides and halides that come out as metals without a U in our tests, it told rightly whether a magnet has a net moment or is an antiferromagnet in 25 of 44, and gave moments to 32 of 38 that have no magnetic order. Its competing phases and elements may have used any of our builds. Put on one zero, their energies agreed within 0.13 meV per atom in nine of ten, but about one magnetic run in fifty ended in another state."}, "notes": ["The moments are spins alone, and a site's is that within a sphere whose radius is about 0.4 of its atom's shortest bond. That holds only a third to three quarters of a 4d or 5d ion's spin.", "Without a U, r²SCAN can turn an insulating oxide or halide with moments into a metal.", "r²SCAN can give a metal moments that are too large, or that the real one lacks, and can choose the wrong order."], "caution": "Some of these results are doubtful; see the notes after them.", "structure": {"cell": {"a": 5.239, "c": 15.408}, "sites": [["Ag", "6c", 0, 0, 0.134], ["Rh", "6c", 0, 0, 0.337], ["O", "18f", 0.0089, 0.3843, 0.9294]], "relaxed_in": "r²SCAN", "starting_structure": "a calculated one from the Open Quantum Materials Database"}, "values": {"magnetic_order": "antiferromagnetic", "kind_of_order_is_decided_in_this_method": true, "net_moment_μB_per_formula_unit": 0.0, "site_moments_μB": {"Ag": [0.03, -0.03], "Rh": [0.46, -0.46], "O": [0.18, -0.18, 0.02, -0.02]}, "list_of_orders": [{"order": "the ground state's order (spins opposed in 1/3 of the Rh–Rh pairs at 3.03 Å and none at 4.97 Å)", "energy_meV_per_magnetic_atom": -13.7}, {"order": "spins opposed in 1/3 of the Rh–Rh pairs at 3.03 Å and all at 4.97 Å", "energy_meV_per_magnetic_atom": -11.8}, {"order": "parallel spins (0.1 μB on Rh)", "energy_meV_per_magnetic_atom": 0}, {"order": "no moments", "energy_meV_per_magnetic_atom": 0.7}]}, "ground_state": {"method": "r²SCAN", "program": "dft", "energy_above_hull_meV_per_atom": 79}, "notes_on_the_results": {"notes": ["By their coarse meshes of k-points, the list's energies can be several meV off.", "Spins are opposed in 1/3 of the Rh–Rh pairs at 3.03 Å. The spins form (101) layers 1.4 to 2.9 Å apart, two up and two down.", "This is the lowest state found from ten collinear starts. The list's distances and energies, per Rh, are from rougher runs with fewer k-points, on the structure relaxed from parallel spins. With the two compared states relaxed and with the full k-points, this state lies 17.3 meV per Rh below the state without moments.", "In its magnetic order, a distortion strains the crystal by up to 2.2% and shifts atoms by up to 0.05 Å, which is averaged out in the structure that is given.", "The ground state leaves out spin–orbit coupling, which is strong on Rh, and can change or remove the moments, and with them the order and any gap."]}}